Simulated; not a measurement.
{"formula": "VPt3", "space_group": "I4/mmm", "property": "relaxed structure and ground state", "method": {"name": "optB88-vdW", "program": "VASP 6.6.1", "in_general": "The crystal is relaxed with density functional theory in VASP, a plane-wave PAW code, using optB88-vdW, a nonlocal van der Waals functional, with spin. DFT starts from a learned potential's guess (PET-MAD or PET-OMat) where that lies near the starting structure, and from the starting structure too where the guess goes far. A few collinear magnetic orders are tried wherever a moment survives, and the relaxation keeps the starting symmetry unless such an order lowers it. All this is at 0 K, for perfectly ordered crystals, without zero-point energy, spin–orbit coupling or a Hubbard U. VASP gives the energies, forces and stresses, and our own optimiser moves the atoms and the cell, with the stress corrected for the finite cutoff.", "caveats": ["This functional's exchange is a GGA's, which makes a magnetic insulator's gap far too narrow, or closes it. In our test rev-vdW-DF2 gave NiCl₂ 1.0 eV, where HSE06 gave 4.2."]}, "notes": ["This functional's exchange is a GGA's, which makes a magnetic insulator's gap far too narrow, or closes it. In our test rev-vdW-DF2 gave NiCl₂ 1.0 eV, where HSE06 gave 4.2."], "structure": {"cell": {"a": 3.892, "c": 7.936}, "sites": [["V", "2a", 0, 0, 0], ["Pt", "2b", 0, 0, 0.5], ["Pt", "4d", 0, 0.5, 0.25]], "relaxed_in": "optB88-vdW", "starting_structure": "a measured one from the Crystallography Open Database", "before_relaxation": {"space_group": "I4/mmm", "cell": {"a": 3.861, "c": 7.824}, "sites": [["V", "2a", 0, 0, 0], ["Pt", "2b", 0, 0, 0.5], ["Pt", "4d", 0, 0.5, 0.25]]}}, "values": {"volume_Å3_per_atom": 15.02, "density_g_per_cm3": 17.58, "formation_energy_eV_per_atom": -0.462, "band_gap_eV": 0.0, "magnetic_order": "antiferromagnetic", "net_spin_moment_μB_per_formula_unit": 0.0, "largest_atomic_spin_moment_μB": 0.91}, "measured": ["Measured at an unlisted temperature: a = 3.861 Å and c = 7.824 Å (Dwight et al., Acta Crystallographica 14, 75, 1961; COD 2311011). The relaxed volume is 3.1% larger."], "notes_on_the_results": {"notes": ["Relaxed VPt₃: space group I4/mmm, 4 atoms in the primitive cell, 15.02 Å³ per atom, 17.58 g/cm³", "Neighbours: V has 12 Pt (4 at 2.75 and 8 at 2.78 Å) [cuboctahedron]. Pt1 has 4 V at 2.75 Å and 8 Pt at 2.78 Å [cuboctahedron]. Pt2 has 8 Pt (4 at 2.75 and 4 at 2.78 Å) and 4 V at 2.78 Å [cuboctahedron]. The shortest V–V distance is 3.89 Å.", "Formation energy: −0.462 eV per atom, from bcc V (space group Im-3m) and fcc Pt (space group Fm-3m).", "Magnetism: antiferromagnetic, with no net moment. Spins are opposed in all of the V–V pairs at 3.89 Å and in half at 4.83 Å. The spins form alternating (110) layers, 2.8 Å apart. The moments within atomic spheres, whose radii are about 0.4 of each atom's shortest bond and so grow with it, are V ±0.91, Pt1 ±0.05 μB.", "This is the lowest state found from six collinear starts. On the structure relaxed from parallel spins, rougher runs with fewer k-points give the states these energies in meV per V, by the share of V–V pairs that are opposed: this order (all at 3.89 Å and half at 4.83 Å), −5.8; parallel, 0; none at 3.89 Å and all at 4.83 Å (0.7 μB on V), +0.1; half at 3.89 Å and half at 4.83 Å (0.5 μB on V), +13.4. With the full k-points, and relaxed only where that promised a gain, this state lies 12.8 meV per V below parallel spins. This order promised next to none, so its structure is the one to which the parallel start relaxed. The list leaves out the state without moments, which lies at +17.9.", "Band gap (optB88-vdW): none, so it is a metal. The density of states at the Fermi level, averaged over about 0.1 eV, is 0.84 per eV per atom."]}, "run_times": {"this_calculation": ["The learned potential PET-OMat, first guess at the structure, which DFT may not use (4 atoms): 9 s on 4 vCPUs (Intel Xeon).", "VASP, optB88-vdW single point, 11 runs: from 29 s (4 atoms, 400 k-points, light settings) to 16 min (8 atoms, 1,000 k-points, spin-polarised) on 16 vCPUs, summing to 51 min.", "VASP, optB88-vdW single point (16 atoms, 108 k-points, spin-polarised, light settings): 6.7 min on 32 vCPUs (Intel Xeon).", "The learned potential PET-OMat, finite-difference Hessian to precondition DFT's relaxation, 3 runs (4 atoms): 6 to 10 s each on 4 vCPUs (Intel Xeon), summing to 25 s.", "VASP, optB88-vdW relaxation, 3 runs (4 atoms, spin-polarised, 3 steps): from 3.2 min (400 k-points) to 9.9 min (2,025 k-points) on 16 vCPUs, summing to 22 min.", "VASP, optB88-vdW single point with band energies, 2 runs (8 atoms, 1,000 k-points, bands at 185 k-points, spin-polarised): 18 to 19 min each on 16 vCPUs (AMD EPYC).", "Together these used 33 vCPU-hours."]}}